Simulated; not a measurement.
{"formula": "Ge3Si13", "space_group": "P1", "property": "Seebeck coefficient against doping and temperature", "of": {"carriers": "holes"}, "method": {"name": "Boltzmann equation at a constant relaxation time, on HSE06's bands with spin–orbit coupling, as our own script fitted them to its levels and r²SCAN's", "program": "The DFT code and BoltzTraP2 26.3.1", "known_error": "In our tests on 16 doped crystals with gaps under 1 eV in r²SCAN, it missed 66 measured coefficients by 20 μV/K in the median, and nine in ten by under 70. Our checks add no k-points between the lines that a note describes, so a value can occasionally be off by several times what they show, above all where many bands cross near an edge, as in a supercell."}, "notes": ["Each mass is that of one parabolic band with as many holes and the same conductivity or Seebeck coefficient. Those are of the holes alone, and count the undoped crystal's own among them.", "The values without an axis are for grains of all orientations side by side. In so low a symmetry the axes are the conductivity's principal ones, which are found anew at each doping and temperature.", "While one sign of carrier conducts, the coefficient depends on how the relaxation time changes with energy, and not on its length. The second set of values has scattering in proportion to the density of states, which in doped crystals missed measurements by more, nearly always falling short, and sometimes had the wrong sign.", "Doping only moves the Fermi level in the static crystal's bands, which is crude at 10²¹ per cm³. Phonon drag and polarons are left out, and whether the crystal can be so doped or so heated isn't calculated."], "caution": "Some of these results are doubtful; see the notes after them.", "values": {"net_doping_per_cm3": [1e+18, 1e+19, 1e+20, 1e+21], "seebeck_coefficient_microvolt_per_K": {"300 K": [479, 284, 113, 30], "600 K": [579, 382, 198, 60], "900 K": [604, 440, 250, 88]}, "seebeck_coefficient_with_scattering_by_density_of_states_microvolt_per_K": {"300 K": [399, 218, 62, 16], "600 K": [508, 312, 137, 35], "900 K": [547, 374, 190, 53]}, "seebeck_coefficient_by_axis_microvolt_per_K": {"best conducting": {"300 K": [474, 280, 114, 29], "600 K": [579, 382, 199, 59], "900 K": [606, 441, 250, 87]}, "second": {"300 K": [480, 285, 112, 34], "600 K": [577, 380, 196, 65], "900 K": [603, 440, 250, 92]}, "third": {"300 K": [483, 287, 113, 28], "600 K": [580, 383, 198, 56], "900 K": [604, 440, 249, 84]}}, "conductivity_over_relaxation_time_1e18_per_ohm_m_s": {"300 K": [0.083, 0.83, 8.1, 72], "600 K": [0.079, 0.79, 7.7, 70], "900 K": [0.079, 0.75, 7.4, 67]}, "conductivity_over_relaxation_time_by_axis_1e18_per_ohm_m_s": {"best conducting": {"300 K": [0.088, 0.88, 8.4, 75], "600 K": [0.082, 0.82, 8.0, 73], "900 K": [0.082, 0.79, 7.8, 70]}, "second": {"300 K": [0.083, 0.84, 8.2, 73], "600 K": [0.08, 0.8, 7.7, 72], "900 K": [0.079, 0.76, 7.4, 70]}, "third": {"300 K": [0.077, 0.78, 7.7, 67], "600 K": [0.075, 0.75, 7.3, 64], "900 K": [0.075, 0.72, 7.0, 62]}}, "undoped_seebeck_coefficient_microvolt_per_K": {"600 K": null, "900 K": -23}, "undoped_seebeck_coefficient_with_scattering_by_density_of_states_microvolt_per_K": {"600 K": null, "900 K": 82}, "undoped_seebeck_coefficient_by_axis_microvolt_per_K": {"best conducting": {"600 K": -54, "900 K": -13}, "second": {"600 K": null, "900 K": -26}, "third": {"600 K": null, "900 K": -32}}, "undoped_conductivity_over_relaxation_time_1e18_per_ohm_m_s": {"600 K": 0.00037, "900 K": 0.022}, "undoped_conductivity_over_relaxation_time_by_axis_1e18_per_ohm_m_s": {"best conducting": {"600 K": 0.00039, "900 K": 0.023}, "second": {"600 K": 0.00037, "900 K": 0.022}, "third": {"600 K": 0.00036, "900 K": 0.021}}, "undoped_carriers_of_each_sign_per_cm3": {"600 K": 2200000000000000.0, "900 K": 1.4e+17}, "fermi_level_below_the_valence_band_top_eV": {"300 K": [-0.06, 0.0, 0.09, 0.35], "600 K": [-0.2, -0.08, 0.06, 0.34], "900 K": [-0.36, -0.18, 0.01, 0.33]}, "conductivity_mass_in_electron_masses": {"300 K": [0.34, 0.34, 0.35, 0.39], "600 K": [0.36, 0.36, 0.37, 0.4], "900 K": [0.37, 0.37, 0.38, 0.42]}, "seebeck_mass_in_electron_masses": {"300 K": [0.89, 0.9, 0.9, 1.0], "600 K": [0.97, 0.97, 1.0, 1.0], "900 K": [1.0, 1.0, 1.0, 1.0]}, "highest_power_factor_over_relaxation_time_1e10_W_per_m_K2_s": {"300 K": 12, "600 K": 36, "900 K": 62}, "doping_at_that_power_factor_per_cm3": {"300 K": 4e+20, "600 K": 3e+20, "900 K": 4e+20}, "seebeck_coefficient_at_that_power_factor_microvolt_per_K": {"300 K": 67, "600 K": 120, "900 K": 142}, "with_a_coefficient_of_at_least_100_microvolt_per_K": {"highest_power_factor_over_relaxation_time_1e10_W_per_m_K2_s": {"300 K": null}, "doping_at_that_power_factor_per_cm3": {"300 K": null}, "seebeck_coefficient_at_that_power_factor_microvolt_per_K": {"300 K": null}}, "gap_of_these_bands_eV": 1.06}, "structure": {"cell": {"a": 6.714, "b": 8.667, "c": 12.257, "alpha": 106.43, "beta": 90, "gamma": 104.97}, "sites": [["Ge", "1a", 0, 0, 0], ["Ge", "1a", 0.0032, 0.497, 0.2536], ["Ge", "1a", 0.1283, 0.8701, 0.1274], ["Ge", "1a", 0.1905, 0.0639, 0.3193], ["Ge", "1a", 0.3793, 0.6246, 0.8759], ["Ge", "1a", 0.8143, 0.4341, 0.9385], ["Si", "1a", 0.0653, 0.1853, 0.6891], ["Si", "1a", 0.0655, 0.6875, 0.4431], ["Si", "1a", 0.13, 0.3708, 0.8758], ["Si", "1a", 0.1901, 0.5599, 0.5647], ["Si", "1a", 0.2516, 0.7503, 0.7496], ["Si", "1a", 0.2558, 0.2512, 0.0017], ["Si", "1a", 0.3173, 0.9346, 0.4436], ["Si", "1a", 0.3197, 0.4359, 0.189], ["Si", "1a", 0.3789, 0.1247, 0.6286], ["Si", "1a", 0.4431, 0.3147, 0.3156], ["Si", "1a", 0.4449, 0.8107, 0.0662], ["Si", "1a", 0.5025, 0.9987, 0.7522], ["Si", "1a", 0.5033, 0.4998, 0.5024], ["Si", "1a", 0.5612, 0.1819, 0.9396], ["Si", "1a", 0.566, 0.6866, 0.1912], ["Si", "1a", 0.6273, 0.3732, 0.626], ["Si", "1a", 0.6268, 0.8721, 0.3786], ["Si", "1a", 0.6854, 0.0616, 0.0664], ["Si", "1a", 0.6932, 0.5614, 0.8108], ["Si", "1a", 0.7492, 0.2452, 0.2538], ["Si", "1a", 0.7527, 0.7488, 0.5031], ["Si", "1a", 0.8139, 0.937, 0.6888], ["Si", "1a", 0.8719, 0.123, 0.3798], ["Si", "1a", 0.8734, 0.6217, 0.1282], ["Si", "1a", 0.9395, 0.8102, 0.8105], ["Si", "1a", 0.9394, 0.3113, 0.5655]], "relaxed_in": "r²SCAN", "starting_structure": "a calculated one from the Open Quantum Materials Database"}, "ground_state": {"method": "r²SCAN", "program": "dft", "energy_above_hull_meV_per_atom": 5, "magnetic_order": "none"}, "notes_on_the_results": {"notes": ["The bands are r²SCAN's, corrected by a fit to HSE06's own levels at 48 k-points. Near the edges the fit misses a point that is left out of it by about 9 meV, on average.", "The bands have a gap of 1.06 eV.", "Within 0.3 eV of their top, the valence bands have maxima at Γ (one valley, shared by 2 bands), at Γ (one valley, 0.11 eV lower) and at a point near k = (−0.12, 0.15, 0.39) (2 valleys, 0.28 eV lower). Here k is in the reciprocal axes of the conventional cell. Valleys with a barrier of under 15 meV between them count as one. Where two bands cross, the interpolation can make the crossing look like a valley.", "The sums count the calculated bands' states within 1.2 eV of the band edges, with BoltzTraP2's limit on the Fermi function's argument (fd._FD_XMAX) set to 60. For the second set, our script finds the mean squared velocity at each energy in bins of 0.005 meV, on up to eight randomly shifted k-meshes.", "BoltzTraP2 interpolated the bands from 3,108 k-points that symmetry leaves distinct, and misses further points near the edges by about 2 meV. The crystal's lattice planes lie up to 11.7 Å apart, so each k-point near a band edge was put on a line of 16 across the zone, at right angles to those planes. As a check, the sums were repeated with lines of half as many, and with a Fourier series that is smoother from one line to the next, each time with other random shifts. That changes the given tables of Seebeck coefficients and conductivities by 5% or less, with a coefficient's size taken as at least 86 μV/K and at most 500. Any that it changes by over 5%, or doesn't give, is null, as is an axis's coefficient wherever its conductivity is. So is any mass or power factor that rests on one, or itself changes by over 10%, or whose best doping isn't settled.", "The undoped crystal's own electrons and holes change the coefficient by 10 μV/K or more up to 10¹⁸ per cm³ at 900 K, and the second set's often at heavier doping and lower temperature too. Those values hang on the gap, and on giving electrons and holes the same relaxation time.", "The undoped values hang on the gap, and the coefficient above all on the assumption that electrons and holes have the same relaxation time. At 900 K the two sets disagree even in its sign, so the bands alone don't settle it. At 600 K they hold only for a perfect crystal, since a real one's defects can outnumber so few carriers. At 300 K so few carriers cross the gap that they aren't given.", "The highest power factor is sought among the dopings of 10¹⁷ to 10²¹ per cm³ that give the coefficient the carriers' own sign, and leave the Fermi level within 0.5 eV of the gap. At 300 K its coefficient is under 100 μV/K in size, so the carriers' own conduction of heat would leave a poor thermoelectric.", "The remaining notes are on the crystal's structure and ground state.", "At its size, the gap in r²SCAN is typically 20 to 40% too narrow, by our tests, and can be under half the real one."]}, "run_times": {"this_property": ["r²SCAN+SOC single point with band energies, 13 runs (32 atoms, 36 k-points): from 40 s (bands at 6 k-points) to 2.8 min (bands at 68 k-points) on 16 vCPUs (AMD EPYC), summing to 27 min.", "Gaussian-process model of a hybrid's correction to the bands, 4 runs: 3 to 8 s each on 4 vCPUs (AMD EPYC), summing to 22 s.", "HSE06+SOC single point with band energies, 6 runs (32 atoms, 8 k-points, light settings): from 3.1 min (bands at 6 k-points) to 4.5 min (bands at 9 k-points) on 32 vCPUs (AMD EPYC), summing to 23 min.", "r²SCAN+SOC single point with band energies, 32 runs (32 atoms, 36 k-points): from 2.1 min (bands at 77 k-points) to 21 min (bands at 78 k-points) on 16 vCPUs (Intel Xeon), summing to 4.1 h.", "BoltzTraP2, band interpolation and Boltzmann transport (32 atoms, 32 bands, 3,108 irreducible k-points): 3.1 min on 16 vCPUs (AMD EPYC).", "BoltzTraP2, band interpolation and Boltzmann transport, 2 runs (32 atoms, 32 bands): 2.3 min (1,864 irreducible k-points) and 2.4 min (3,108 irreducible k-points) on 4 vCPUs (AMD EPYC).", "BoltzTraP2, band interpolation and search for valleys (32 atoms, 32 bands, 630 irreducible k-points): 29 s on 4 vCPUs (AMD EPYC).", "Together these used 87 vCPU-hours."]}}